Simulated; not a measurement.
{"subject": "AlSb with Ge on 1.56% of the Al sites (2.7×10²⁰ cm⁻³)", "series": ["Dopants on 1.56% of the Al sites of AlSb (2.7×10²⁰ cm⁻³)", "Ge on Al in AlSb"], "host": {"name": "AlSb", "space_group": "F-43m", "conventional_vectors_ang": {"a": [6.158, 0.0, 0.0], "b": [0.0, 0.0, 6.158], "c": [0.0, -6.158, 0.0]}, "about": "Its lattice was relaxed beforehand in our DFT code, with r²SCAN+rVV10.", "conduction_edge_at": "0.88 of the way from Γ to X", "valence_edge_at": "Γ"}, "cell": {"about": "One neutral dopant in a periodic cell with the undoped lattice, so the dopants form an ordered array, all of them substitutional, with no pairs, clusters or compensating defects. It doesn't show whether so much can be dissolved, or how much of it would be active in a real sample. In particular, one neutral dopant can't form a negative DX centre by taking another's electron.", "formula": "Al63Sb64Ge", "nearest_dopants_apart_ang": 17.4, "vectors_ang": [[0.0, 12.316, 12.316], [12.316, 0.0, 12.316], [12.316, 12.316, 0.0]]}, "structure": {"method": "r²SCAN in VASP 6.6.1 (our patched build), on a k-mesh of 3×3×3, through Γ, with our own optimiser. PBEsol first relaxed 6 starts with no symmetry in a cell of 64 atoms: the dopant on its site, with its neighbours moved out or in, with a bond broken in either of two ways, and shaken. r²SCAN then relaxed the lowest few there, each with the symmetry that it nearly had, and the best once more with no symmetry and a bond stretched. The lowest, and up to three others that might be lower at this concentration, were then relaxed in this cell. A form with less symmetry is taken only if it's lower by about 0.03 eV. In r²SCAN, a dopant whose valence differs from the replaced atom's began with a moment, and unless one is given lost it, or was lower without it. A hybrid's own relaxation, which wasn't run, might trap a carrier that this leaves free.", "site": "Al site, beside 4 Sb", "point_group": "-43m", "keeps_the_site's_symmetry": true, "dopant's_move_ang": 0.0, "bonds_ang": ["Sb 2.725", "Sb 2.725", "Sb 2.725", "Sb 2.725"], "the_replaced_atom's_bonds_ang": ["Sb 2.667", "Sb 2.667", "Sb 2.667", "Sb 2.667"], "atoms_near_the_dopant_ang": ["Ge 0.000 0.000 0.000", "Sb 1.573 -1.573 -1.573", "Sb 1.573 1.573 1.573", "Sb -1.573 -1.573 1.573", "Sb -1.573 1.573 -1.573"]}, "lattice_strain": {"method": "r²SCAN in VASP 6.6.1 (our patched build): the doped cell's stress, less the undoped cell's and corrected for the plane waves' cutoff and the forces left on its atoms, over the host's stiffness. This is the strain that would free the cell, to first order, averaged over the dopant's orientations. It includes the free carriers' own effect. The bands below are at the undoped lattice, and the gap's further change is the undoped host's under this strain, in r²SCAN.", "known_error": "Against measured lattices, for 17 dopants in Si, Ge, diamond, GaAs, GaSb and two oxides, the median error in the strain over the dopants' density was 0.25 Å³, or 9%, with every sign right, which passed our check. In those oxides, Nb's in SrTiO₃ was 1% too large, and Sn's in In₂O₃ 37% too small. It has no layered host.", "mean_linear_strain_percent": 0.036, "linear_strain_over_the_dopants'_density_ang3": 1.35, "gap's_further_change_eV": 0.001}, "bands": {"method": "Each method is a self-consistent run in VASP 6.6.1 (our patched build) on the structure above, with a Gaussian smearing of 0.08 eV and no spin–orbit coupling. Our own script unfolds its orbitals by projecting them on the host's Bloch states. A doped cell's band edge is where most of the weight of the host's edge state has gone, so the dopant's own states may lie in the gap beyond it. Where the dopant splits degenerate states, an edge or valley is the mean of those that fold onto one k-point of the cell. Changes are from the same cell with no dopant, and an edge's own shift is against the mean potential at the cores of the host's atoms beyond the dopant's neighbours. A share on an atom is that of the weight within all the atoms' spheres. Carriers count as free where over half of their orbital (or 35%, if that gives a whole number of them) lies on the host's few states nearest the edge, or nearly all on its nearest dozen, and the edge itself holds some. Two filled orbitals that share one such state evenly count as one. The plane waves reach 430 eV, with the PAW files Al_GW, Ge_d_GW and Sb_GW. Levels are from the doped cell's valence edge, and their ranges are over the k-points that were run. The dopant's own are the states with over a quarter of their weight on it, within the energies that were looked at.", "known_error": "Which of a dopant's carriers are bound, and its own levels, weren't checked against measurements, and one dopant in a cell can't be a mixture of charge states. Mo on 6.25% of In₂O₃'s In sites has no free electrons here in HSE06, though measured Mo-doped films have 2 to 5×10²⁰ cm⁻³. In our tests on F in ZnO and Al in Si, a cutoff of 620 eV with finer grids moved the meta-GGAs' change of gap, Fermi level and mass by at most 1%. For Al in 54 atoms of Si, a finer k-mesh moved HSE06's by 3%, 1% and under 1%. The array's shape matters. For 147 dopants in two shapes of cell, scaled to one concentration, r²SCAN's change of gap differed by a median of 0.012 eV (28% of it), and for one in ten by over 0.04 eV, or more than its own size.", "r²SCAN, a meta-GGA": {"k_mesh": "3×3×3, through Γ", "spin": "It was started with a moment, and lost it.", "outcome": "It gives no free carriers to the host's bands. The Fermi level lies in a partly filled band of the dopant's own making.", "undoped_gap_eV": 1.469, "gap_change_eV": 0.017, "conduction_edge": {"shift_eV": 0.009, "weight_kept_percent": 93, "on_the_dopant_percent": 2.0}, "valence_edge": {"shift_eV": -0.008, "weight_kept_percent": 100, "on_the_dopant_percent": 0.3}, "next_valleys": [{"band": "conduction", "at": "L", "from_the_edge_when_undoped_eV": 0.229, "change_eV": 0.001}, {"band": "conduction", "at": "Γ", "from_the_edge_when_undoped_eV": 0.626, "change_eV": -0.005}], "conduction_band_at_the_level_that_one_electron_for_each_dopant_would_reach": {"slope_over_the_undoped_band's": 0.99, "at_each_pair_of_k_points": [1.0, 0.98], "with_only_the_seven_nearest_put_down_to_the_array": 0.98, "with_the_array's_own_slowing": 0.96, "weight_kept_percent": 92, "on_the_dopant_percent": 1.9, "mostly_in_its_shell": "p", "on_the_replaced_atom_when_undoped_percent": 0.7}, "impurity_bands_in_the_gap": [{"mean_eV": 1.14, "range_eV": [0.84, 1.23], "filled_percent": 51, "on_the_dopant_percent": 20, "on_its_neighbours_percent": 49, "can_hold_electrons": 2}], "energies_looked_at_eV": [-1.1, 2.8], "notes": ["It may also have a state with a moment, as another method does. Their energies weren't compared."]}, "TASK, a meta-GGA made for band gaps": {"k_mesh": "3×3×3, through Γ", "spin": "It was started with a moment, and the array's moments are all parallel. An edge's level is the two spins' mean.", "outcome": "It gives no free carriers.", "moment_bohr_magnetons": {"cell": 0.9, "in_the_dopant's_sphere": 0.15, "in_its_neighbours'": 0.35}, "undoped_gap_eV": 2.083, "gap_change_eV": 0.008, "conduction_edge": {"shift_eV": 0.001, "weight_kept_percent": 95, "on_the_dopant_percent": 2.1, "minority_spin_over_majority_eV": 0.017}, "valence_edge": {"shift_eV": -0.006, "weight_kept_percent": 100, "on_the_dopant_percent": 0.3, "minority_spin_over_majority_eV": 0.008}, "gap_between_the_cell's_filled_and_empty_bands_at_the_k_points_run_eV": -0.031, "next_valleys": [{"band": "conduction", "at": "L", "from_the_edge_when_undoped_eV": 0.373, "change_eV": 0.003}, {"band": "conduction", "at": "Γ", "from_the_edge_when_undoped_eV": 0.956, "change_eV": -0.017}], "conduction_band_at_the_level_that_one_electron_for_each_dopant_would_reach": {"slope_over_the_undoped_band's": 0.99, "at_each_pair_of_k_points": [1.0, 0.98], "with_only_the_seven_nearest_put_down_to_the_array": 0.99, "with_the_array's_own_slowing": 0.98, "weight_kept_percent": 94, "on_the_dopant_percent": 2.1, "mostly_in_its_shell": "p", "on_the_replaced_atom_when_undoped_percent": 0.6}, "impurity_bands_in_the_gap": [{"spin": "majority", "mean_eV": 1.34, "range_eV": [1.07, 1.41], "filled_percent": 95, "on_the_dopant_percent": 22, "on_its_neighbours_percent": 53, "can_hold_electrons": 1}, {"spin": "minority", "mean_eV": 1.65, "range_eV": [1.38, 1.73], "filled_percent": 5, "on_the_dopant_percent": 22, "on_its_neighbours_percent": 51, "can_hold_electrons": 1}], "energies_looked_at_eV": [-1.1, 3.5], "notes": ["The cell's own gap is negative, as its filled and empty bands overlap."]}, "LAK, a meta-GGA made for gaps and bonding": {"k_mesh": "3×3×3, through Γ", "spin": "It was started with a moment, and the array's moments are all parallel. An edge's level is the two spins' mean.", "outcome": "It gives no free carriers.", "moment_bohr_magnetons": {"cell": 0.91, "in_the_dopant's_sphere": 0.12, "in_its_neighbours'": 0.35}, "undoped_gap_eV": 1.644, "gap_change_eV": 0.02, "conduction_edge": {"shift_eV": 0.012, "weight_kept_percent": 88, "on_the_dopant_percent": 2.4, "split_in_the_minority_spin_between": [{"shift_eV": -0.255, "weight_percent": 11}, {"shift_eV": 0.02, "weight_percent": 87}], "minority_spin_over_majority_eV": 0.016}, "valence_edge": {"shift_eV": -0.008, "weight_kept_percent": 100, "on_the_dopant_percent": 0.3, "minority_spin_over_majority_eV": 0.006}, "gap_between_the_cell's_filled_and_empty_bands_at_the_k_points_run_eV": -0.02, "next_valleys": [{"band": "conduction", "at": "L", "from_the_edge_when_undoped_eV": 0.216, "change_eV": -0.004}, {"band": "conduction", "at": "Γ", "from_the_edge_when_undoped_eV": 0.706, "change_eV": -0.019}], "conduction_band_at_the_level_that_one_electron_for_each_dopant_would_reach": {"slope_over_the_undoped_band's": 0.98, "at_each_pair_of_k_points": [0.99, 0.97], "with_only_the_seven_nearest_put_down_to_the_array": 0.97, "with_the_array's_own_slowing": 0.94, "weight_kept_percent": 90, "on_the_dopant_percent": 2.2, "mostly_in_its_shell": "s", "on_the_replaced_atom_when_undoped_percent": 0.7}, "impurity_bands_in_the_gap": [{"spin": "majority", "mean_eV": 1.14, "range_eV": [0.85, 1.22], "filled_percent": 96, "on_the_dopant_percent": 21, "on_its_neighbours_percent": 51, "can_hold_electrons": 1}, {"spin": "minority", "mean_eV": 1.49, "range_eV": [1.2, 1.57], "filled_percent": 4, "on_the_dopant_percent": 19, "on_its_neighbours_percent": 46, "can_hold_electrons": 1}], "energies_looked_at_eV": [-1.1, 3.0], "notes": ["The cell's own gap is negative, as its filled and empty bands overlap."]}, "no_result": {"HSE06": "It wasn't run in this cell."}, "agreement": "The methods agree on the number of free carriers. At the undoped lattice the gap widens in r²SCAN and LAK, and changes by no more than 0.01 eV in TASK."}, "run_times": ["PBEsol relaxation of a doped cell in VASP, 6 runs (64 atoms): 166 to 597 s each on 8 vCPUs (AMD EPYC, Intel Xeon).", "r²SCAN relaxation of a doped cell in VASP, 4 runs (64 to 128 atoms): 500 to 4,538 s each on 32 vCPUs (AMD EPYC, Intel Xeon).", "r²SCAN bands of the doped cell in VASP, 2 runs (128 atoms): 2,736 to 3,437 s each on 32 vCPUs (AMD EPYC).", "r²SCAN bands of the undoped cell in VASP (128 atoms): 2,630 s on 32 vCPUs (AMD EPYC).", "TASK bands of the doped cell in VASP (128 atoms): 3,521 s on 32 vCPUs (Intel Xeon).", "TASK bands of the undoped cell in VASP (128 atoms): 1,789 s on 32 vCPUs (Intel Xeon).", "LAK bands of the doped cell in VASP (128 atoms): 3,571 s on 32 vCPUs (AMD EPYC).", "LAK bands of the undoped cell in VASP (128 atoms): 1,656 s on 32 vCPUs (Intel Xeon).", "r²SCAN stress of the doped cell in VASP (128 atoms): 3,769 s on 32 vCPUs (Intel Xeon).", "r²SCAN stress of the undoped cell in VASP (128 atoms): 2,093 s on 32 vCPUs (Intel Xeon)."]}